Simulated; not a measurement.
{"formula": "Ag2HgGeSe2S2", "space_group": "Fmm2", "property": "phonon spectrum", "method": {"name": "harmonic phonons by finite displacements in r²SCAN+rVV10", "program": "Our DFT code for the forces and phonopy 4.13 for the interpolation, with our own scripts for the force constants and sums", "known_error": "In our tests of r²SCAN, 11 of 136 crystals with a measured structure had an imaginary mode, and in 7 crystals whose lowest mode was at 20i to 73i cm⁻¹, VASP's lay within 9 cm⁻¹ of it."}, "notes": ["The force constants are from frozen waves at 5 distinct wavevectors, on a superlattice that is at least 11 Å across. The softest waves were calculated again with more k-points.", "The band gap in r²SCAN+rVV10 is too small for Born charges, so the LO–TO splitting is left out near Γ, and the top of each band of modes may be too low. So may the highest frequency, and any gap between the bands may be too wide or not be real.", "The zone's boundary is listed only where a wave doubles the cell.", "A negative frequency is an imaginary one.", "Wavevectors q are in the reciprocal axes of the conventional cell.", "The values leave out spin–orbit coupling.", "The remaining notes are on the crystal's structure and ground state.", "r²SCAN+rVV10 puts Cu's and Ag's filled d levels too high, so such a compound's gap is typically 0.6 to 1.1 eV too narrow, and can close."], "caution": "Some of these results are doubtful; see the notes after them.", "values": {"has_imaginary_modes": true, "most_imaginary_frequency_cm-1": -7, "most_imaginary_at": "Γ", "highest_frequency_cm-1": 366, "optical_frequencies_at_gamma_cm-1": [-7, 17, 34, 40, 59, 62, 111, 113, 124, 153, 160, 166, 173, 224, 235, 237, 250, 255, 271, 349, 354], "frequencies_at_zone_boundary_cm-1": {"q = (0, 0, 1)": [-4, 16, 16, 25, 30, 34, 53, 63, 90, 105, 123, 124, 152, 162, 167, 173, 218, 229, 238, 259, 262, 269, 353, 363], "q = (0, 1, 0)": [-1, 24, 26, 26, 36, 44, 48, 61, 89, 114, 123, 130, 139, 161, 166, 172, 215, 233, 234, 255, 257, 278, 353, 360], "q = (1/2, 1/2, 1/2)": [16, 25, 26, 31, 37, 53, 58, 63, 87, 114, 120, 123, 146, 154, 159, 181, 212, 233, 252, 255, 256, 273, 348, 365], "q = (1, 0, 0)": [17, 25, 25, 26, 33, 43, 51, 52, 90, 118, 124, 125, 136, 162, 164, 168, 220, 238, 244, 248, 259, 278, 351, 365]}, "dispersion_cm-1": {"(ζ, 0, 0)": {"ζ = 0": [-7, 0, 0, 0, 17, 35, 40, 59, 62, 111, 113, 125, 153, 160, 166, 173, 224, 235, 237, 250, 255, 271, 349, 354], "ζ = 1/6*": [-10, 12, 17, 19, 26, 34, 38, 58, 64, 112, 115, 123, 154, 159, 166, 172, 221, 237, 239, 251, 256, 271, 348, 357], "ζ = 1/4*": [-7, 16, 17, 27, 34, 35, 38, 57, 66, 112, 117, 122, 155, 157, 165, 171, 218, 238, 241, 251, 257, 272, 347, 358], "ζ = 1/2*": [11, 18, 24, 31, 40, 40, 53, 54, 78, 114, 120, 124, 149, 159, 164, 167, 215, 239, 245, 253, 259, 276, 348, 362], "ζ = 3/4*": [15, 21, 25, 33, 39, 46, 46, 57, 86, 117, 122, 126, 140, 161, 162, 168, 217, 239, 245, 250, 260, 277, 351, 364], "ζ = 1": [17, 25, 25, 26, 33, 43, 51, 52, 90, 118, 124, 125, 136, 162, 164, 168, 220, 238, 244, 248, 259, 278, 351, 365]}, "(0, ζ, 0)": {"ζ = 0": [-7, 0, 0, 0, 17, 35, 40, 59, 62, 111, 113, 125, 153, 160, 166, 173, 224, 235, 237, 250, 255, 271, 349, 354], "ζ = 1/4*": [4, 11, 19, 23, 34, 34, 46, 61, 62, 110, 112, 127, 152, 159, 161, 177, 222, 231, 241, 252, 259, 265, 350, 355], "ζ = 1/2*": [10, 20, 27, 31, 35, 51, 56, 59, 70, 105, 117, 130, 149, 153, 163, 179, 219, 229, 247, 252, 260, 264, 351, 357], "ζ = 3/4*": [9, 25, 25, 32, 36, 48, 50, 61, 84, 109, 125, 127, 143, 155, 165, 176, 216, 232, 239, 251, 260, 273, 352, 360], "ζ = 1": [-1, 24, 26, 26, 36, 44, 48, 61, 89, 114, 123, 130, 139, 161, 166, 172, 215, 233, 234, 255, 257, 278, 353, 360]}, "(0, 0, ζ)": {"ζ = 0": [-7, 0, 0, 0, 17, 35, 40, 59, 62, 111, 113, 125, 153, 160, 166, 173, 224, 235, 237, 250, 255, 271, 349, 354], "ζ = 1/4*": [-3, 9, 10, 19, 23, 32, 43, 58, 62, 113, 115, 124, 153, 161, 165, 173, 223, 233, 237, 253, 256, 270, 350, 356], "ζ = 1/2*": [10, 14, 18, 24, 24, 33, 56, 59, 63, 117, 118, 120, 153, 164, 164, 173, 221, 230, 237, 256, 259, 270, 351, 359], "ζ = 3/4*": [12, 14, 16, 23, 29, 34, 54, 63, 78, 112, 122, 122, 152, 163, 166, 173, 219, 229, 238, 259, 261, 269, 353, 362], "ζ = 1": [-4, 16, 16, 25, 30, 34, 53, 63, 90, 105, 123, 124, 152, 162, 167, 173, 218, 229, 238, 259, 262, 269, 353, 363]}}, "density_of_states": {"bin_width_cm-1": 20, "percent_of_modes": [6, 15, 9, 4, 3, 6, 7, 8, 8, 0, 4, 6, 9, 7, 0, 0, 0, 5, 4], "percent_imaginary": 0.1}, "mean_frequency_cm-1": null, "zero_point_energy_meV_per_atom": null, "vibrational_entropy_J_per_K_mol_atoms": null, "isochoric_heat_capacity_J_per_K_mol_atoms": null}, "structure": {"cell": {"a": 8.003, "b": 8.258, "c": 11.81}, "sites": [["Ag", "8b", 0.25, 0.25, 0], ["Hg", "4a", 0, 0, 0.2383], ["Ge", "4a", 0, 0, 0.7311], ["Se", "8c", 0, 0.2259, 0.855], ["S", "8d", 0.2241, 0, 0.6176]], "relaxed_in": "r²SCAN+rVV10", "starting_structure": "a calculated one from the Open Quantum Materials Database"}, "ground_state": {"method": "r²SCAN+rVV10", "program": "our DFT code", "energy_above_hull_meV_per_atom": 28, "magnetic_order": "none"}, "notes_on_the_results": {"notes": ["With so small a gap the electrons are smeared by 0.15 eV, as a metal's are, which can put some of them across it.", "There are imaginary modes at 3 of the 5 wavevectors that were calculated. The lowest calculated mode is 7i cm⁻¹ at Γ. It has 49% of its kinetic energy on Hg, 34% on Ag and 11% on Se, and moves the atoms mostly along a. Hg moves furthest. So the crystal would probably distort at 0 K, unless zero-point motion prevents it. Heat can make such a structure stable, which harmonic phonons can't show.", "The sums over the modes don't count as values, since they need every mode to be real. With every imaginary mode taken as a real one of the same size, the sums over the zone give a mean frequency of 148 cm⁻¹, a zero-point energy of 27.6 meV per atom, and at 298 K an entropy of 43.0 and a heat capacity of 23.5 J/(K·mol of atoms). The lowest gap in the spectrum runs from 90 to 103 cm⁻¹.", "The dispersion's lines are in the reciprocal axes of the conventional cell, and run from Γ up to the wave that doubles the primitive cell. A point with * is interpolated, which is least sure for the lowest branches, and can make a real mode imaginary. A mode with * that lies below the lowest calculated one may be the interpolation's own error. Without the LO–TO splitting, its longitudinal modes may be too low at ζ = 0, and any interpolated point is less sure."]}, "run_times": {"this_property": ["Our DFT code, r²SCAN+rVV10 single point, 101 runs: from 20 s (8 atoms, 576 k-points) to 3.8 min (16 atoms, 512 k-points) on 16 vCPUs (AMD EPYC), summing to 2.3 h.", "phonopy, phonon spectrum and thermal properties from given force constants (8 atoms): 1 s on 4 vCPUs (Intel Xeon).", "phonopy, phonon density of states from given force constants (8 atoms): 1 s on 4 vCPUs (Intel Xeon).", "phonopy, phonon dispersion from given force constants (8 atoms): 1 s on 4 vCPUs (Intel Xeon).", "Together these used 37 vCPU-hours."]}}